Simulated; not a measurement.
{"formula": "Na2IrH5", "space_group": "Pnma", "property": "band gap", "method": {"name": "HSE06, without phonons or spin–orbit coupling, but for the values that name the coupling", "program": "dft", "known_error": "In our tests on nine compounds of Pd, Pt or Ir without moments, none an oxide, fluoride or chloride, HSE06 missed the measured gap by 0.3 eV on average, either way."}, "notes": ["If this gap lies between the filled and the empty d levels of Ir, excitations within that shell can absorb light far below it.", "HSE06's band edges were sought on its k-mesh, at points where the ground state's bands lie at or near their edges, and where its own levels pointed to a narrower gap. So a place that symmetry doesn't fix is usually taken from those bands, and is only rough.", "The change that spin–orbit coupling makes to the gap is from HSE06 made self-consistent with it.", "Coordinates of k are in the reciprocal axes of the conventional cell."], "values": {"band_gap_eV": 4.09, "gap_type": "indirect", "valence_top_at": "Γ", "conduction_bottom_at": "near k = (0.31, 0.32, 0.18)", "least_direct_gap_eV": 4.18, "least_direct_gap_at": "near k = (0.27, 0.33, 0)", "band_gap_with_spin_orbit_eV": 3.74, "least_direct_gap_with_spin_orbit_eV": 3.86}, "structure": {"cell": {"a": 6.53, "b": 4.958, "c": 10.05}, "sites": [["Na", "4c", 0.0187, 0.25, 0.2105], ["Na", "4c", 0.3338, 0.25, 0.9182], ["Ir", "4c", 0.3329, 0.25, 0.5599], ["H", "4a", 0, 0, 0], ["H", "4c", 0.2006, 0.25, 0.4141], ["H", "4c", 0.4601, 0.25, 0.7009], ["H", "8d", 0.1806, 0.0245, 0.6193]], "relaxed_in": "r²SCAN", "starting_structure": "a calculated one from the Alexandria database"}, "ground_state": {"method": "r²SCAN", "program": "dft", "energy_above_hull_meV_per_atom": 15, "band_gap_eV": 3.05, "band_gap_with_spin_orbit_eV": 2.72, "magnetic_order": "none"}, "run_times": {"this_property": ["HSE06 single point with band energies, 2 runs (32 atoms): 26 s (16 k-points, bands at 7 k-points) and 37 s (18 k-points, bands at 3 k-points) on 16 vCPUs (Intel Xeon).", "HSE06+SOC single point with band energies (32 atoms, 18 k-points, bands at 3 k-points): 2.2 min on 32 vCPUs (Intel Xeon).", "Together these used 86 vCPU-minutes."]}}